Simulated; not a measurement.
{"formula": "Pb2YSbO6", "space_group": "C2/c", "property": "relaxed structure and formation energy", "method": {"name": "r²SCAN", "program": "dft", "known_error": "On oxides and halides in our tests, it missed measured formation enthalpies by 0.07 eV per atom and volumes by 1% on average. Its competing phases and elements may have used any of our builds. Put on one zero, their energies agreed within 0.13 meV per atom in nine of ten, but about one magnetic run in fifty ended in another state."}, "notes": ["A learned potential took the relaxation's first steps, and DFT finished it. No distortion of lower symmetry was looked for, except any that an order of spins or orbitals brings, so the crystal may be unstable against one.", "The values with spin–orbit coupling rest on a further run, with no atom moved. All the others leave it out. In our tests on four compounds of Pb, formation energies lay 0.12 eV per atom below measured enthalpies on average without the coupling, and 0.03 below with it.", "The hull is built from a list of measured and predicted phases of these elements, in the same method. Most of those were relaxed by a learned potential and then loosely by DFT, which in a few left the potential's cell as it was.", "In our tests the cohesive energies of 22 transition metals missed by 0.4 eV per atom on average, and a compound carries its elements' errors in proportion.", "Without spin–orbit coupling, which lowers free atoms of Tl, Pb, Bi and Po, the cohesive energy is too high.", "A label such as O1 counts that element's sites, in the structure's order.", "The formation energy is relative to fcc Pb, hcp Y (ferromagnetic in r²SCAN, unlike the real metal; the moments lower that metal by about 40 meV per Y atom), rhombohedral Sb and O₂ molecules.", "The gap in r²SCAN is typically 20 to 30% too narrow, by our tests.", "With spin–orbit coupling a gap in r²SCAN is usually too narrow, so it needn't be nearer the real one than the gap without."], "structure": {"cell": {"a": 10.228, "b": 5.858, "c": 10.189, "beta": 108.61}, "sites": [["Pb", "8f", 0.1325, 0.2134, 0.6274], ["Y", "4e", 0, 0.2531, 0.25], ["Sb", "4c", 0.25, 0.25, 0], ["O", "8f", 0.1006, 0.204, 0.085], ["O", "8f", 0.149, 0.0363, 0.85], ["O", "8f", 0.157, 0.4853, 0.3844]], "relaxed_in": "r²SCAN", "before_relaxation": {"source": "a measured one from the Crystallography Open Database", "space_group": "C2/c", "cell": {"a": 10.197, "b": 5.838, "c": 10.166, "beta": 108.68}, "sites": [["Pb", "8f", 0.1314, 0.2176, 0.6269], ["Y", "4e", 0, 0.252, 0.25], ["Sb", "4c", 0.25, 0.25, 0], ["O", "8f", 0.1025, 0.2096, 0.0885], ["O", "8f", 0.1469, 0.037, 0.8517], ["O", "8f", 0.1549, 0.4855, 0.3844]]}}, "values": {"formation_energy_eV_per_atom": -2.068, "energy_above_hull_meV_per_atom": 12, "cohesive_energy_eV_per_atom": 5.0, "band_gap_eV": 3.31, "gap_is_direct": true, "least_direct_gap_eV": 3.31, "density_g_per_cm3": 8.28, "volume_Å3_per_atom": 14.46, "magnetic_order": "none", "formation_energy_with_spin_orbit_eV_per_atom": -2.002, "band_gap_with_spin_orbit_eV": 3.03, "least_direct_gap_with_spin_orbit_eV": 3.03, "dimensions_of_bonding": 3, "is_polar": false, "nearest_neighbours_Å": {"Sb–O": 1.99, "Y–O": 2.21, "Pb–O": 2.45}, "neighbours": {"Pb": "5 O at 2.45 to 2.88 Å [2 more O at 3.02 to 3.10 Å]", "Y": "6 O (2 at 2.21, 2 at 2.25 and 2 at 2.29 Å) [YO₆ octahedron, angles 81 to 104°]", "Sb": "6 O (2 at 1.99 and 4 at 2.00 Å) [SbO₆ octahedron, angles 86 to 94°]", "O1": "1 Sb at 2.00 Å, 1 Y at 2.25 Å and 2 Pb at 2.49 and 2.66 Å", "O2": "1 Sb at 1.99 Å, 1 Y at 2.29 Å and 2 Pb at 2.45 and 2.88 Å", "O3": "1 Sb at 2.00 Å, 1 Y at 2.21 Å and 1 Pb at 2.48 Å"}, "shortest_distances_of_other_pairs_Å": {"Pb–Sb": 3.39, "Pb–Y": 3.46, "Pb–Pb": 3.98}, "lowest_mixture_of_other_formulas": [{"formula": "Pb14Sb10O39", "space_group": "Amm2", "share_of_atoms": 0.42, "formation_energy_eV_per_atom": -1.483, "structure_is_by_analogy": true}, {"formula": "Y3SbO7", "space_group": "Cmcm", "share_of_atoms": 0.367, "formation_energy_eV_per_atom": -3.247, "structure_is_from": "the Materials Project"}, {"formula": "PbO", "space_group": "P4/nmm", "share_of_atoms": 0.213, "formation_energy_eV_per_atom": -1.248, "structure_is_from": "the Materials Project"}], "energy_above_that_mixture_meV_per_atom": 12}, "measured": ["Measured at 300 K: a = 10.197 Å, b = 5.838 Å, c = 10.166 Å and β = 108.68° (Larrégola et al., Inorganic Chemistry, 2014; COD 4338415). The relaxed volume is 0.9% larger. In the measured cell, the relaxed fractional coordinates put every atom within 0.05 Å of its measured place.", "Measured: volume 14.33 Å³/atom (300 K, diffraction)."], "notes_on_the_results": {"notes": ["Through its 5 O, Pb shares edges with 1 Pb, 2 Y and 1 Sb, and corners with 2 Pb (Pb–O–Pb 100°), 1 Y and 3 Sb. Through its 6 O, Y shares edges with 4 Pb, and corners with 2 Pb and 6 Sb. Through its 6 O, Sb shares edges with 2 Pb, and corners with 6 Pb and 6 Y.", "Another structure of this formula, one from the Materials Project in space group C2/m, lies 9 meV per atom above the crystal.", "The relaxed crystal is itself among the listed phases, one from the Materials Project, and the Materials Project or the COD lists a sample in its space group.", "No moments survive from a start with parallel spins.", "The band gap is direct, at the zone-boundary point k = (1, 0, 0). Here k is in the reciprocal axes of the conventional cell."]}, "run_times": {"relaxation_and_ground_state": ["r²SCAN single point, 2 runs (20 atoms): 13 s (24 k-points) and 18 s (32 k-points, spin-polarised) on 4 vCPUs (AMD EPYC).", "r²SCAN single point (20 atoms, 160 k-points): 12 s on 16 vCPUs (AMD EPYC).", "r²SCAN relaxation (20 atoms, 32 k-points, 7 steps): 9 s on 16 vCPUs (AMD EPYC).", "r²SCAN single point with band energies (20 atoms, 32 k-points, bands at 77 k-points): 12 s on 16 vCPUs (AMD EPYC).", "r²SCAN single point with band energies, 2 runs (20 atoms, 32 k-points): 11 s (bands at 15 k-points) and 21 s (bands at 21 k-points) on 4 vCPUs (AMD EPYC).", "r²SCAN+SOC single point with band energies, 2 runs (20 atoms, 24 k-points): 13 s (bands at 9 k-points) and 25 s (with a search for the band edges over many further k-points) on 16 vCPUs (AMD EPYC).", "Together these used 23 vCPU-minutes."]}}